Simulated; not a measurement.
{"formula": "Zn2FeV3O8", "space_group": "R-3m", "property": "magnetic ground state among collinear orders", "method": {"name": "r²SCAN+U (U = 2.5 eV on Fe and 1 eV on V)", "program": "dft", "known_error": "On oxides and halides with a U in our tests, it told rightly whether a magnet has a net moment or is an antiferromagnet in 158 of 184, missed measured ordered moments by 0.3 μB on average, and gave an order to 10 of 11 that really have none. Its competing phases and elements may have used one too. Put on one zero, their energies agreed within 0.13 meV per atom in nine of ten, but about one magnetic run in fifty ended in another state."}, "notes": ["The moments are spins alone, and a site's is that within a sphere whose radius is about 0.4 of its atom's shortest bond.", "A label such as O2 counts that element's sites, in the structure's order.", "In our tests on oxides, the gap in r²SCAN with a U missed measured ones by 0.5 eV on average, and was about as often too wide as too narrow."], "caution": "Some of these results are doubtful; see the notes after them.", "values": {"magnetic_order": "ferrimagnetic", "kind_of_order_is_decided_in_this_method": true, "net_moment_μB_per_formula_unit": 1.0, "magnetisation_T": 0.078, "site_moments_μB": {"Fe": -3.96, "V": 1.53, "O2": -0.08}, "list_of_orders": [{"order": "the ground state's order (spins opposed in none of the V–V pairs at 2.97 Å, all of the Fe–V pairs at 2.99 Å and none of the V–V pairs at 5.14 Å)", "energy_meV_per_magnetic_atom": -52}, {"order": "spins opposed in 1/3 of the V–V pairs at 2.97 Å, 5/6 of the Fe–V pairs at 2.99 Å and 2/3 of the V–V pairs at 5.14 Å", "energy_meV_per_magnetic_atom": -42}, {"order": "spins opposed in 2/3 of the V–V pairs at 2.97 Å, 2/3 of the Fe–V pairs at 2.99 Å and 1/3 of the V–V pairs at 5.14 Å", "energy_meV_per_magnetic_atom": -35}, {"order": "parallel spins", "energy_meV_per_magnetic_atom": 0}]}, "structure": {"cell": {"a": 5.951, "c": 14.595}, "sites": [["Zn", "6c", 0, 0, 0.3758], ["Fe", "3a", 0, 0, 0], ["V", "9d", 0.5, 0, 0.5], ["O", "6c", 0, 0, 0.2387], ["O", "18h", 0.1539, 0.8461, 0.0867]], "relaxed_in": "r²SCAN+U (U = 2.5 eV on Fe and 1 eV on V)", "starting_structure": "a guess, made by putting other elements into another crystal's structure, and relaxing or resizing it with learned potentials"}, "ground_state": {"method": "r²SCAN+U", "program": "dft", "energy_above_hull_meV_per_atom": 1}, "notes_on_the_results": {"notes": ["By their coarse meshes of k-points, the list's energies can be several meV off.", "Spins are opposed in all of the Fe–V pairs at 2.98 Å.", "This is the lowest state found from 11 collinear starts. The list's distances and energies, per Fe or V atom, are from rougher runs with fewer k-points, on the structure relaxed from parallel spins. With the two compared states relaxed and with the full k-points, this state lies 56 meV per Fe or V atom below parallel spins. The list leaves out further states, from −31 up.", "The electrons with a U may settle in several states, and this is the lowest that a search found in this cell."]}}